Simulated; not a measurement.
{"formula": "MnNi4", "space_group": "Immm", "property": "magnetocrystalline anisotropy and orbital moments", "method": {"name": "r²SCAN with spin–orbit coupling, in the projected form, by second variation, summed by tetrahedra", "program": "dft", "known_error": "On 20 ferromagnetic metals in our tests, given their measured structures and orders, it had the measured easy direction for 16 and the anisotropy constant within a factor of two for 10, but another order can reverse its sign. r²SCAN has no unique form for spins that can tilt. On 60 random magnets with small cells, in the DFT code but with smearing, older PAW data and coarser k-meshes, the spin–orbit part in its multicollinear form, which we trust less, differed from the projected form's by a median of 21%, and had the other sign for 6. In the projected form, second variation came within 10% of self-consistent runs for 56 of the 58 of those that had both."}, "notes": ["The anisotropy field is 2K/M, the magnetic hardness is √(K/μ₀M²), and the bound on the energy product is for a coercivity as large as that field.", "The anisotropy is for 0 K, and includes the dipolar energy. We haven't tested the orbital moments against measurements.", "An element's sites are numbered as they come in the structure.", "The remaining notes are on the crystal's structure and ground state.", "Another structure of this formula, one from Alexandria in space group I4/m, lies 20 meV per atom below the crystal.", "r²SCAN can give a metal moments that are too large, or that the real one lacks, and can choose the wrong order."], "structure": {"cell": {"a": 2.574, "b": 3.417, "c": 12.697}, "sites": [["Mn", "2a", 0, 0, 0], ["Ni", "4i", 0, 0, 0.2025], ["Ni", "4i", 0, 0, 0.3948]], "relaxed_in": "r²SCAN", "starting_structure": "a calculated one from the Alexandria database"}, "values": {"anisotropy_constant_MJ_per_m3": 0.26, "anisotropy_energy_meV_per_magnetic_atom": 0.018, "easy_axis": "b", "hard_axis": "c", "direction_is_clear_of_the_k_point_error": true, "anisotropy_field_T": 0.48, "magnetic_hardness_parameter": 0.42, "bound_on_the_energy_product_kJ_per_m3": 338, "spin_magnetisation_T": 1.36, "orbital_moments_μB": {"spins along b": {"Mn": 0.014, "Ni1": 0.055, "Ni2": 0.05}, "spins along a": {"Mn": 0.018, "Ni1": 0.058, "Ni2": 0.036}}}, "measured": ["Measured on Ni0.8Mn0.2 (alloy): saturation moment per atom 0.43 μB (96 K, at elevated temperature, not extrapolated to 0 K, magnetization)."], "ground_state": {"method": "r²SCAN", "program": "dft", "energy_above_hull_meV_per_atom": 74, "magnetic_order": "ferromagnetic"}, "notes_on_the_results": {"notes": ["Spin–orbit coupling is added to the collinear state by second variation. In r²SCAN the spin moments within atomic spheres are Mn 3.60, Ni1 0.80, Ni2 0.77 μB. The magnetic atoms are taken to be those of Mn, Ni1 and Ni2.", "The easiest direction is b. Spins along a cost 0.0183 meV per magnetic atom more, and along c, the hardest, 0.0743. The barrier between the first two is K = 0.262 MJ/m³, to within about 0.036 from the k-points and how they are summed.", "In meV per magnetic atom, the energy along a less that along b is made of +0.0303 from spin–orbit coupling in second variation with smearing, −0.0017 from removing the smearing and −0.0104 from the dipolar fields between the atoms (without a sample's shape). Half the change in each element's spin–orbit energy is Mn −0.0235, Ni +0.0528. That splits what two elements cause together equally between them, and would add up to the first part if second order were exact.", "Orbital moments are means over a site's atoms, projected on orthogonalised (Löwdin) atomic orbitals, in second variation, and positive where parallel to the atom's spin.", "The dipolar part is summed over the spin density of the run without spin–orbit coupling. It leaves out each atom's field on itself, taking an atom to be all the points that lie nearest to it. With touching spheres as the atoms, it would be −0.0107 meV per magnetic atom, in place of −0.0104.", "In its projected form, r²SCAN sees the spin density only along the direction that is being tested, so a tilt of the spins away from that direction has no exchange field.", "The finest k-mesh has 5,400 points. The directions' energies are summed on it by tetrahedra, which have no smearing but converge more slowly with the k-mesh. The density, the spin and orbital moments and the elements' shares have a Gaussian smearing of 0.1 eV. The PAW data and the cutoff, of 528 eV, are the defaults of the DFT code."]}, "run_times": {"this_property": ["r²SCAN single point (5 atoms, 675 k-points, spin-polarised): 31 s on 4 vCPUs (Intel Xeon).", "NumPy and SciPy, dipolar sum over the spin density: 4 s on 4 vCPUs (Intel Xeon).", "r²SCAN single point with force-theorem magnetic anisotropy, continued from the converged state (5 atoms, 675 k-points, 5,400-point k-mesh for the non-self-consistent bands, spin-polarised): 4.2 min on 4 vCPUs (Intel Xeon).", "Together these used 19 vCPU-minutes."]}}